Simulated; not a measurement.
{"formula": "Cs2GeO3", "space_group": "P2_1/c", "property": "electric field gradients and quadrupole couplings", "method": {"name": "r²SCAN", "program": "dft", "known_error": "In our tests on 74 crystals, 83 quadrupole couplings of various elements lay typically 10% from the measured ones, and within 25% four times in five, though small ones can be far off."}, "notes": ["The gradients are for atoms at rest. Vzz is the tensor's principal value of largest size. A coupling is the size of eQVzz/h, for the isotope's tabulated quadrupole moment Q (Stone, IAEA, INDC(NDS)-0833, 2021). A site's number counts its element's sites in the structure's order.", "The remaining notes are on the crystal's structure and ground state.", "The gap in r²SCAN is typically 20 to 30% too narrow, by our tests."], "caution": "Some of these results are doubtful; see the notes after them.", "values": {"sites": {"Cs1": {"Vzz_1e21_V_per_m2": -8.35, "asymmetry": 0.73, "isotope": "133Cs", "quadrupole_coupling_size_MHz": 0.693, "highest_NQR_line_MHz": 0.14}, "Cs2": {"Vzz_1e21_V_per_m2": 9.24, "asymmetry": 0.78, "isotope": "133Cs", "quadrupole_coupling_size_MHz": 0.766, "highest_NQR_line_MHz": 0.153}, "Cs3": {"Vzz_1e21_V_per_m2": -15.6, "asymmetry": 0.36, "isotope": "133Cs", "quadrupole_coupling_size_MHz": 1.29, "highest_NQR_line_MHz": 0.273}, "Cs4": {"Vzz_1e21_V_per_m2": 7.92, "asymmetry": 0.98, "isotope": "133Cs", "quadrupole_coupling_size_MHz": 0.657, "highest_NQR_line_MHz": 0.126}, "Cs5": {"Vzz_1e21_V_per_m2": -6.93, "asymmetry": 0.75, "isotope": "133Cs", "quadrupole_coupling_size_MHz": 0.575, "highest_NQR_line_MHz": 0.116}, "Cs6": {"Vzz_1e21_V_per_m2": -11.2, "asymmetry": 0.64, "isotope": "133Cs", "quadrupole_coupling_size_MHz": 0.927, "highest_NQR_line_MHz": 0.19}, "Ge1": {"Vzz_1e21_V_per_m2": -11.5, "asymmetry": 0.75, "isotope": "73Ge", "quadrupole_coupling_size_MHz": 54.6, "highest_NQR_line_MHz": 8.68}, "Ge2": {"Vzz_1e21_V_per_m2": -11.1, "asymmetry": 0.82, "isotope": "73Ge", "quadrupole_coupling_size_MHz": 52.6, "highest_NQR_line_MHz": 8.27}, "Ge3": {"Vzz_1e21_V_per_m2": -11.3, "asymmetry": 0.82, "isotope": "73Ge", "quadrupole_coupling_size_MHz": 53.6, "highest_NQR_line_MHz": 8.43}, "O1": {"Vzz_1e21_V_per_m2": 9.02, "asymmetry": 0.05, "Vzz_axis": "towards a neighbouring Ge", "isotope": "17O", "quadrupole_coupling_size_MHz": 5.58, "highest_NQR_line_MHz": 1.67}, "O2": {"Vzz_1e21_V_per_m2": 9.81, "asymmetry": 0.08, "Vzz_axis": "towards a neighbouring Ge", "isotope": "17O", "quadrupole_coupling_size_MHz": 6.07, "highest_NQR_line_MHz": 1.82}, "O3": {"Vzz_1e21_V_per_m2": 9.93, "asymmetry": 0.69, "Vzz_axis": "at 25° to its shortest bond (to Ge)", "isotope": "17O", "quadrupole_coupling_size_MHz": 6.15, "highest_NQR_line_MHz": 1.71}, "O4": {"Vzz_1e21_V_per_m2": 10.2, "asymmetry": 0.06, "Vzz_axis": "towards a neighbouring Ge", "isotope": "17O", "quadrupole_coupling_size_MHz": 6.29, "highest_NQR_line_MHz": 1.89}, "O5": {"Vzz_1e21_V_per_m2": 9.72, "asymmetry": 0.06, "Vzz_axis": "towards a neighbouring Ge", "isotope": "17O", "quadrupole_coupling_size_MHz": 6.02, "highest_NQR_line_MHz": 1.8}, "O6": {"Vzz_1e21_V_per_m2": 9.78, "asymmetry": 0.03, "Vzz_axis": "towards a neighbouring Ge", "isotope": "17O", "quadrupole_coupling_size_MHz": 6.05, "highest_NQR_line_MHz": 1.82}, "O7": {"Vzz_1e21_V_per_m2": 10.5, "asymmetry": 0.6, "Vzz_axis": "at 23° to its shortest bond (to Ge)", "isotope": "17O", "quadrupole_coupling_size_MHz": 6.52, "highest_NQR_line_MHz": 1.84}, "O8": {"Vzz_1e21_V_per_m2": 9.16, "asymmetry": 0.05, "Vzz_axis": "towards a neighbouring Ge", "isotope": "17O", "quadrupole_coupling_size_MHz": 5.67, "highest_NQR_line_MHz": 1.7}, "O9": {"Vzz_1e21_V_per_m2": 10.4, "asymmetry": 0.53, "Vzz_axis": "at 24° to its shortest bond (to Ge)", "isotope": "17O", "quadrupole_coupling_size_MHz": 6.42, "highest_NQR_line_MHz": 1.83}}}, "structure": {"cell": {"a": 6.987, "b": 14.222, "c": 17.476, "beta": 108.01}, "sites": [["Cs", "4e", -0.0051, 0.1087, 0.4158], ["Cs", "4e", 0.1112, 0.1224, 0.8634], ["Cs", "4e", 0.1261, 0.691, 0.3042], ["Cs", "4e", 0.2801, 0.5868, 0.5298], ["Cs", "4e", 0.3499, 0.5119, 0.7818], ["Cs", "4e", 0.4479, 0.6572, 0.9906], ["Ge", "4e", 0.1616, 0.1301, 0.6347], ["Ge", "4e", 0.2693, 0.151, 0.1036], ["Ge", "4e", 0.4547, 0.244, 0.2834], ["O", "4e", 0.068, 0.5962, 0.8566], ["O", "4e", 0.1062, 0.0622, 0.1109], ["O", "4e", 0.1202, 0.2423, 0.5825], ["O", "4e", 0.2744, 0.0551, 0.5837], ["O", "4e", 0.2978, 0.7296, 0.6644], ["O", "4e", 0.306, 0.1947, 0.3359], ["O", "4e", 0.3297, 0.15, 0.7354], ["O", "4e", 0.3978, 0.1357, 0.0346], ["O", "4e", 0.4573, 0.1692, 0.2002]], "relaxed_in": "r²SCAN", "starting_structure": "a measured one from the Crystallography Open Database"}, "ground_state": {"method": "r²SCAN", "program": "dft", "energy_above_hull_meV_per_atom": 0, "magnetic_order": "none"}, "notes_on_the_results": {"notes": ["By Löwdin's projections, O4's p orbital along the axis of Vzz holds 1.52 electrons, and the two across it 1.74 each on average; O7's p orbital along the axis of Vzz holds 1.51 electrons, and the two across it 1.77 each on average; O9's p orbital along the axis of Vzz holds 1.51 electrons, and the two across it 1.77 each on average. These counts move charge from anions to cations, so they compare only between sites with like neighbours, and to about 0.03 electron. In our tests such counts followed large changes of a gradient, but not always those of about 10%.", "Where the asymmetry is near 1, Vzz's sign and axis say little."]}, "run_times": {"this_property": ["r²SCAN single point with electric field gradients (72 atoms, 36 k-points): 70 s on 16 vCPUs (AMD EPYC).", "r²SCAN single point (72 atoms, 36 k-points): 2.0 min on 16 vCPUs (AMD EPYC).", "Together these used 50 vCPU-minutes."]}}